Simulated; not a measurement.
{"step": "Sc(N(CH3)2)3* → Sc(N(CH3)2)2* + N(CH3)2*", "covered_by": "CH3CH(CH2)CH3*, 7 in the cell, or 3.4 a nm²", "abbreviations": {"CH3CH(CH2)CH3": "isobutyl, C4H9"}, "face": "Al₃Sc(111)", "about": "Part of a network of reactions for the thermal atomic layer deposition of Al3Sc on itself. The slab was cut from the crystal at rev-vdW-DF2's lattice (a = 4.094 Å), and is 7.3 Å thick, with its lowest 50% of atoms held and Al and Sc outermost. In rev-vdW-DF2 it had the lowest surface energy of 9 endings of 5 low-index faces that aren't polar, each in its smallest cell, at chemical potentials midway between those of the film's equilibria with its two neighbouring solids. In rev-vdW-DF2's tests of this slab with Cl, CO and an adatom, a finer k-mesh than the energies' moved an energy of adsorption by up to 0.03 eV (2.3%), a wider cell (where the site was the same) by 0.04 eV (2.8%), and more held layers by 0.11 eV (7.6%), where the percentages are of those energies' mean size.", "method": "Plane-wave PAW DFT in our DFT code. rev-vdW-DF2 made the structures and vibrations, from starts that learned potentials proposed, and r²SCAN+rVV10, optB88-vdW and RPBE are single points on those structures. optB88-vdW is close kin to rev-vdW-DF2, so their agreement shows little. RPBE has no dispersion, so it binds large fragments too weakly, to the slab and to each other. A star marks what is adsorbed. Energies are electronic, with no zero-point energy unless they say so. PET-MAD ran with D3 dispersion. The slab is Al84Sc28, with its lowest 56 atoms held, in a cell of 2.03 nm² by 27.5 Å, with a dipole correction. Its k-mesh is 2×2 shifted for structures and 2×2 shifted for energies, which are extrapolated from a Gaussian smearing of 0.2 eV. Each energy had a search for lower electronic states. rev-vdW-DF2's also tested for a magnet, and the other methods have spin only where it found one. In a bond or a structure the slab's atoms are marked (s) and the layer's (l), and z is from the slab's highest atom under the layer alone. Atoms count as bonded within 1.22 times the sum of their covalent radii plus 0.1 Å, and hollows of different stacking aren't told apart. Wavenumbers are with the slab held still, so by the reduced mass the stretch of a bond to one of its atoms is too low, by up to about half where that atom is much the lighter. The layer is held still too, so the stretch of a heavy atom's bond to one of its light atoms can be several times too low. The layer's copies are spectators, and whatever the equation names is added to them. Every structure has that same count, which stay whole on the slab but are arranged anew, and its energy is taken against the layer alone, as its own search arranged it, which needn't be the lowest way. What is added can squeeze the spectators into the rest of a small cell, which can cost more than on a wide face at this coverage. Only a metal atom that is added, bare or in a complex, may bond to spectators, and not if one of its ligands is their like. Any other bond to one counts as another species, and so as another step. Whether such a layer would form, or last at a process's temperature, isn't tested here. Each reactant and product is at its lowest found, in a cell of its own with the whole layer. But Sc(N(CH3)2)3* was sought by landing the free molecule, so a lower form may lie behind a barrier. A path may pass through such a form, and the values still count from the given one.", "the_layer_alone_in_rev-vdW-DF2": {"copies_by_their_bonds": {"C to 1 Al and 1 Sc; H to 1 Sc": 7}}, "search": "The learned potential PET-MAD began 18 scans and 40 guesses with the bonds half made, tried tops in 112 further arrangements of the spectators, and refined the lowest. DFT tried 3 of its lowest paths, and a lower one may exist. Moves between sites, of the spectators too, are taken to be faster than the step.", "known_errors": ["Against 15 barriers of small molecules on Ru, Rh, Ir and NiAl, derived from measurements (three are those of functionals that match molecular beams, one of them RPBE), the mean absolute error was 0.41 eV (46% of the mean size) in rev-vdW-DF2, 0.50 (55%) in r²SCAN+rVV10, 0.35 (39%) in optB88-vdW and 0.16 (18%) in RPBE. On average rev-vdW-DF2 put the 7 from the gas 0.56 eV (77%) too low, the 5 splittings on the surface 0.29 eV (31%) too low and the 3 recombinations 0.28 eV (22%) too high. In rev-vdW-DF2, 29 differences between them of over 0.2 eV (0.87 on average) were 58% off, and 86% had the right sign. So rev-vdW-DF2 missed our pass mark (0.2 eV and 25%, with differences under 50% off and 85% right in sign). RPBE met it. Trends between faces are barely tested. No measured case had a halogen, a precursor or a large ligand, or was on Mo or a silicide.", "In all 26 whole reactions that were checked against tabulated enthalpies (of metal halides, carbonyls and RuO₄), all four methods put the way from the gaseous precursor to the film too far uphill, by a mean 1.6 to 1.9 eV a molecule (47% to 57% of the mean size). Their spread doesn't show this error, and how it's shared among the steps is unknown.", "That check is of clean faces. Among spectators only two values were checked, water's binding among O on Ru and CO's barrier to burning among O on Rh (with 0.44 of a layer, against the measured 0.5), and the mean absolute error was 0.18 eV (20% of the mean size) in rev-vdW-DF2, 0.33 (37%) in r²SCAN+rVV10, 0.18 (21%) in optB88-vdW and 0.27 (30%) in RPBE. These are too few for a pass.", "A lower arrangement may exist. A fragment that is no step's reactant has seldom had such a start.", "Of 161 random states and tops on covered faces, a search twice as long from another seed found one lower by over 0.1 eV for 29 (18%), by 1.12 eV at most, and only a higher one for 25. It found one for 1 of the 2 that had none.", "In 14 random cases with no spin in the narrower cells, VASP's r²SCAN+rVV10 gave the saddles' heights over their two ends within 0.008 eV of this program's on average (1.0% of their mean size), and 0.04 eV at worst."], "outcome": "The top is a saddle that was converged on DFT's forces, with a negative curvature along its mode. DFT relaxations from its two sides gave the structures before and after it. Those could stop at 0.05 eV/Å, so either may be a shelf and no true minimum.", "top_above_the_reactants_eV": {"covered": {"r²SCAN+rVV10": 1.19, "RPBE": 4.11}, "clean": {"rev-vdW-DF2": 0.74, "r²SCAN+rVV10": 0.74, "optB88-vdW": 0.82, "RPBE": 0.48}}, "top_above_the_free_molecule_eV": {"covered": {"r²SCAN+rVV10": 0.32, "optB88-vdW": 0.34, "RPBE": 4.42, "signs": "agree"}, "clean": {"rev-vdW-DF2": -2.01, "r²SCAN+rVV10": -2.19, "optB88-vdW": -2.11, "RPBE": -0.27}}, "rise_of_the_top_from_the_clean_face_eV": {"r²SCAN+rVV10": 2.51, "optB88-vdW": 2.46, "RPBE": 4.68, "signs": "agree"}, "entrance": {"about": "A rough estimate of what it costs to get through the layer. PET-MAD pressed the molecule through the layer onto the slab and lifted it off in several ways, and DFT relaxed only the highest point of the lowest one or two, with the height of its centre held and springs that keep its bonds from stretching far, which can raise it. A point whose layer then moved by over 0.8 Å is passed over, so the easiest way in may be lower. It lay 2.7 Å from the slab. That is no saddle, it includes any rearranging of the layer, and the factor has no entropy. In rev-vdW-DF2 it takes 1.8 eV/Å to hold it there, so it's on a steep slope, and the top lies elsewhere. The layer moved by up to 0.6 Å in that relaxation, so a point further in may lie higher.", "above_the_free_molecule_eV": {"rev-vdW-DF2": 0.69, "r²SCAN+rVV10": 0.42, "optB88-vdW": 0.48, "RPBE": 4.57, "range": "4.15 eV, 269% of their mean size (0.27 eV without RPBE)", "signs": "agree"}, "°C": [200, 300, 400], "log10_Boltzmann_factor": {"rev-vdW-DF2": [-7.4, -6.1, -5.2], "r²SCAN+rVV10": [-4.4, -3.7, -3.1], "optB88-vdW": [-5.1, -4.2, -3.6], "RPBE": [-48.7, -40.2, -34.2], "range": [44.3, 36.5, 31.1], "range_without_RPBE": [3.0, 2.4, 2.1]}}, "rates": {"about": "By transition-state theory, at kT/h over the highest in free energy of the top and the two sides, with no tunnelling, diffusion or count of equivalent paths. Where two fragments meet, a constant is per site, and is to be multiplied by both coverages. The adsorbate's atoms vibrate harmonically on a rigid slab, with imaginary modes and those under 50 cm⁻¹ raised to that, which understates the entropy of what is loosely bound. They leave out the layer's own vibrations and the entropy of its arrangements. The products apart have no energy here, so no rise to them is counted.", "°C": [200, 300, 400], "forward": {"rev-vdW-DF2_zero_point_change_to_the_top_eV": 0.06, "rev-vdW-DF2_prefactor_over_the_top_at_300_°C_per_s": "1.5e+09", "log10_rate_constant_per_s": {"rev-vdW-DF2": [-6.5, -3.9, -2.0], "r²SCAN+rVV10": [-4.1, -1.8, -0.3], "optB88-vdW": [-6.6, -3.9, -2.0], "RPBE": [-35.2, -27.5, -22.1], "range": [31.1, 25.7, 21.8], "range_without_RPBE": [2.5, 2.1, 1.7]}}, "from_the_gas": {"about": "Of an ideal gas that is trapped at every collision, and then either leaves or takes this step, on 15 sites a nm². It assumes a free way to where the path begins, which may be a ready hole in the layer, so the real chance may be orders of magnitude lower, as by the entrance's factor.", "collisions_per_site_and_s_at_10_Pa": [6100.0, 5500.0, 5100.0], "log10_chance_per_collision_if_the_way_in_is_free": {"rev-vdW-DF2": [-16.2, -14.8, -13.9], "r²SCAN+rVV10": [-13.0, -12.2, -11.6], "optB88-vdW": [-13.3, -12.4, -11.8], "RPBE": [-56.7, -48.3, -42.3], "range": [43.7, 36.1, 30.7], "range_without_RPBE": [3.2, 2.6, 2.3]}}}, "in_rev-vdW-DF2": {"apart": {"Sc(N(CH3)2)3*": "it lies clear of the slab; Sc to a spectator's C"}, "along_the_path": {"before": {"eV_against_the_top_on_the_structures_mesh": -0.16, "parting_Sc1–C20_Å": 2.73, "bonded": "Sc to 2 Al and 1 Sc; N to 1 Sc; N to 1 Al and 1 Sc"}, "top": {"eV_against_the_top_on_the_structures_mesh": 0.0, "parting_Sc1–C20_Å": 2.98, "bonded": "Sc to 1 Al and 1 Sc; N to 1 Sc; N to 1 Al and 1 Sc"}, "after": {"eV_against_the_top_on_the_structures_mesh": -0.22, "parting_Sc1–C20_Å": 3.99, "bonded": "Sc to 2 Al and 1 Sc; C to 1 Sc; N to 1 Sc; N to 1 Al and 1 Sc; Sc to a spectator's C; Sc to a spectator's H"}}, "at_the_top": {"bonds_to_the_slab_Å": {"Sc1–Al(s)": [2.85], "Sc1–Sc(s)": [3.42], "N15–Sc(s)": [2.37], "N24–Al(s)": [2.02], "N24–Sc(s)": [2.36]}, "own_bonds_Å": {"Sc1–N6": 2.03, "C2–N6": 1.45, "N6–C7": 1.45, "Sc1–C11": 2.67, "Sc1–N15": 2.07, "C11–N15": 1.47, "N15–C16": 1.47, "C20–N24": 1.46, "N24–C25": 1.47}, "bader_charge_e": -0.45, "bader_charges_e": {"Sc1": 1.68, "C2": 0.35, "N6": -1.15, "C7": 0.33, "C11": 0.27, "N15": -1.21, "C16": 0.31, "C20": 0.28, "N24": -1.35, "C25": 0.29}, "work_function_eV": {"the_layer_alone": 3.69, "with_it": 3.28}, "wavenumbers_cm-1": "21 67 89 92 113 125 129 133 141 167 175 181 182 204 211 222 247 255 267 274 287 295 303 321 342 384 414 509 515 525 877 913 937 1017 1034 1045 1057 1061 1083 1093 1106 1107 1109 1122 1136 1188 1191 1221 1347 1377 1387 1388 1395 1401 1408 1410 1413 1418 1421 1429 1429 1435 1443 1448 1459 1463 2778 2812 2831 2839 2854 2868 2874 2879 2881 2899 2932 2934 2952 2958 2959 2969 2987 3005", "to_the_nearest_spectators_Å": ["H28–H(l) 1.98", "H14–H(l) 2.05", "H18–H(l) 2.11"], "structure_Å": "Sc1 0.00 0.00 2.42; C2 -0.38 0.45 5.53; H3 -1.36 0.82 5.22; H4 -0.55 -0.33 6.30; H5 0.15 1.29 6.04; N6 0.38 -0.06 4.41; C7 1.63 -0.64 4.88; H8 2.28 0.11 5.38; H9 2.20 -1.08 4.05; H10 1.45 -1.46 5.61; C11 -1.50 2.17 2.86; H12 -1.70 3.06 2.24; H13 -2.05 2.27 3.81; H14 -0.41 2.22 3.12; N15 -1.83 0.92 2.16; C16 -3.04 0.31 2.72; H17 -2.94 0.11 3.81; H18 -3.91 0.97 2.58; H19 -3.26 -0.64 2.20; C20 2.45 1.69 2.49; H21 1.54 2.10 2.02; H22 2.68 2.31 3.37; H23 2.27 0.66 2.89; N24 3.56 1.66 1.53; C25 4.70 1.19 2.34; H26 4.86 1.84 3.22; H27 5.63 1.18 1.76; H28 4.53 0.16 2.71; Sc(s) -1.75 1.41 -0.16; Al(s) 0.58 -0.37 -0.34; Sc(s) 3.76 3.34 -0.12; Al(s) 3.21 0.51 -0.09; H(l) 4.33 -1.49 3.78; H(l) 0.41 3.93 2.33; H(l) -5.30 1.30 4.13"}}, "notes": ["Sc(N(CH3)2)3* is bound differently on the clean face (Sc to 3 Al and 3 Sc; N to 1 Sc (×3)), so the two faces' values are of unlike states.", "In RPBE the reactant lies above the free molecule at this structure, so barriers and rates from that state mean little there."], "doubts": ["Some of these results are doubtful; see the notes after them."], "notes_on_the_results": {"doubts": ["On a rigid slab the saddle has no imaginary mode, so its lowest one is left out of the rates."]}, "run_times": ["a search for a fragment's layers with the learned potential PET-MAD (268 atoms): 8,080 s on 16 vCPUs (Intel Xeon).", "anneals by molecular dynamics, and relaxations with a learned potential, and not DFT (203 atoms): 149 s on one shared H100.", "relaxations with a learned potential, and not DFT (203 atoms): 2 s on one shared H100.", "rev-vdW-DF2 relaxation of a slab in our DFT code, 4 runs (203 atoms): 196 to 915 s each on 16 vCPUs (AMD EPYC, Intel Xeon).", "rev-vdW-DF2 single point on a slab in our DFT code, with a search for lower electronic states, 4 runs (203 to 231 atoms): 67 to 690 s each on 16 vCPUs (AMD EPYC, Intel Xeon).", "a search for a fragment's poses with the learned potential PET-MAD (140 atoms): 2,097 s on 16 vCPUs (AMD EPYC).", "a search for a step's saddles with the learned potential PET-MAD, 2 runs (140 to 231 atoms): 2,489 to 5,751 s each on 16 vCPUs (AMD EPYC, Intel Xeon).", "a search for a fragment's poses among spectators with the learned potential PET-MAD (231 atoms): 3,394 s on 16 vCPUs (AMD EPYC).", "rev-vdW-DF2 search for a saddle and its ends in our DFT code, with the learned potential PET-MAD choosing the steps (231 atoms): 2,590 s on 32 vCPUs (AMD EPYC).", "r²SCAN+rVV10 single point on a slab in our DFT code, with a search for lower electronic states, 2 runs (203 to 231 atoms): 170 to 284 s each on 16 vCPUs (AMD EPYC, Intel Xeon).", "optB88-vdW single point on a slab in our DFT code, with a search for lower electronic states, 2 runs (203 to 231 atoms): 139 to 200 s each on 16 vCPUs (Intel Xeon).", "RPBE single point on a slab in our DFT code, with a search for lower electronic states, 2 runs (203 to 231 atoms): 43 to 73 s each on 16 vCPUs (AMD EPYC, Intel Xeon).", "rev-vdW-DF2 force constants of an adsorbate by finite differences in our DFT code, 5 runs (231 atoms): 991 to 3,137 s each on 16 vCPUs (AMD EPYC, Intel Xeon)."]}